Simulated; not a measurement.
{"formula": "Mg2Au4GaSn", "space_group": "R-3m", "property": "plasma frequency and Fermi velocity", "method": {"name": "r²SCAN", "program": "The DFT code and BoltzTraP2 26.3.1", "known_error": "In our tests on 28 metals, its plasma frequencies missed the measured ones by 13% in the median and were mostly too high, most of all in the magnets Fe and FeSn, at 1.7 and 2.6 times the measured."}, "notes": ["BoltzTraP2 interpolated the bands from 2891 irreducible k-points. The sums over the Fermi surface are at 300 K, without spin–orbit coupling. The plasma frequency is Drude's, unscreened. All electrons are taken to have one mean free path λ, which isn't calculated. Correlations that make electrons heavier are left out."], "values": {"plasma_frequency_eV": 6.2, "rms_fermi_velocity_1e5_m_per_s": 10.1, "resistivity_times_mean_free_path_1e-16_ohm_m2": 13.6, "lowest_plasma_frequency_eV": 6.15, "highest_plasma_frequency_eV": 6.23, "resistivity_times_mean_free_path_along_best_axis_1e-16_ohm_m2": 13.5, "resistivity_times_mean_free_path_along_worst_axis_1e-16_ohm_m2": 13.9}, "structure": {"cell": {"a": 4.651, "c": 23.408}, "sites": [["Mg", "6c", 0, 0, 0.2501], ["Au", "6c", 0, 0, 0.1167], ["Au", "6c", 0, 0, 0.3684], ["Ga", "3a", 0, 0, 0], ["Sn", "3b", 0, 0, 0.5]], "relaxed_in": "r²SCAN", "starting_structure": "a calculated one from the Alexandria database"}, "ground_state": {"method": "r²SCAN", "program": "dft", "energy_above_hull_meV_per_atom": 95, "magnetic_order": "none"}, "notes_on_the_results": {"notes": ["The plasma frequency is 6.23 eV in the ab plane and 6.15 along c, with a root mean square of 6.20. On their own k-mesh, these sums have 0.26 states per eV and atom at the Fermi level.", "The resistivity times λ is 13.5 × 10⁻¹⁶ Ω m² in the ab plane and 13.9 along c, with a harmonic mean of 13.6."]}, "run_times": {"this_property": ["r²SCAN single point with band energies, 2 runs (8 atoms, 338 k-points): 8 s (bands at 58 k-points) and 21 s (bands at 144 k-points) on 4 vCPUs (AMD EPYC).", "r²SCAN single point with band energies, 9 runs (8 atoms, 338 k-points): from 13 s (bands at 320 k-points) to 19 s (bands at 964 k-points) on 16 vCPUs (AMD EPYC), summing to 2.5 min.", "BoltzTraP2, band interpolation and Boltzmann transport, 5 runs (8 atoms): from 9 s (6 bands, 58 irreducible k-points) to 66 s (7 bands, 2,891 irreducible k-points) on 4 vCPUs (AMD EPYC), summing to 2.1 min.", "Together these used 50 vCPU-minutes."]}}